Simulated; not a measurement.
{"formula": "SrCoNiGe2", "space_group": "I-4m2", "property": "Bader charges", "method": {"name": "r²SCAN, with Bader's analysis of the density", "program": "our DFT code", "known_error": "In our tests on over 100 crystals, our DFT code's and VASP's mean charges of an element differed by 0.01 e in the median, and by about 0.3 e at most, in perchlorates, where our DFT code's match a calculation with all the electrons."}, "notes": ["A Bader charge is not an oxidation state: in a salt it's usually smaller, and in an alloy it also counts how the atoms share the space.", "Our own script averages the atoms' charges, and gives any maximum of the density on a bond between two like atoms of a non-metal or metalloid to those atoms.", "Electrons between the atoms, as in an electride, count as an atom's unless the density has a maximum there.", "The remaining notes are on the crystal's structure and ground state.", "r²SCAN can give a metal moments that are too large, or that the real one lacks, and can choose the wrong order."], "values": {"mean_charges_e": {"Sr": 1.38, "Co": -0.11, "Ni": -0.3, "Ge": -0.49}, "mean_basin_volumes_Å3": {"Sr": 17.8, "Co": 14.6, "Ni": 14.9, "Ge": 21.0}}, "structure": {"cell": {"a": 4.111, "c": 10.577}, "sites": [["Sr", "2a", 0, 0, 0], ["Co", "2c", 0, 0.5, 0.25], ["Ni", "2d", 0, 0.5, 0.75], ["Ge", "4e", 0, 0, 0.3584]], "relaxed_in": "r²SCAN", "starting_structure": "a calculated one from the Open Quantum Materials Database"}, "ground_state": {"method": "r²SCAN", "program": "our DFT code", "energy_above_hull_meV_per_atom": 0, "magnetic_order": "antiferromagnetic"}, "run_times": {"this_property": ["Our DFT code, r²SCAN single point with Bader charges (10 atoms, 576 k-points, spin-polarised): 86 s on 16 vCPUs (AMD EPYC)."]}}